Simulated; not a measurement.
{"formula": "MgCuBi", "space_group": "F-43m", "property": "surface energy and work function", "of": {"face": "(1 0 0)", "termination": "half a plane of Cu, with MgBi at 1.59 Å beneath it as cut"}, "method": {"name": "r²SCAN on a slab", "program": "dft", "known_error": "In our r²SCAN tests, work functions were 0.2 eV too low on average and up to 0.7 (37 faces of 16 crystals), and five elements' mean surface energies within 21% of measurement; compounds' are untested."}, "notes": ["The surface stress is rough: in our test on one face of a metal, it went from 0.8 to 1.9 N/m with the mesh and the thickness.", "The cut leaves half of one plane on each side, and a face that ends in a whole plane can have very different values.", "The cut breaks 9.9 Cu–Bi (2.75 Å), 9.9 Mg–Bi (3.18 Å) and 9.9 Mg–Cu (2.75 Å) bonds per nm², for the two new faces together.", "The slab is bare and stoichiometric. A learned potential (PET-OMat) chose its cut and starting positions, from which r²SCAN relaxed it. A reconstruction may have been missed, and no other thickness was tried.", "The values leave out spin–orbit coupling."], "structure": {"cell": {"a": 6.36}, "sites": [["Mg", "4a", 0, 0, 0], ["Cu", "4c", 0.25, 0.25, 0.25], ["Bi", "4b", 0.5, 0.5, 0.5]], "relaxed_in": "r²SCAN", "starting_structure": "a calculated one from the Materials Project", "slab": {"atoms": 30, "thickness_A": 15.9, "surface_cell": {"a": 6.36, "b": 6.36, "gamma": 90.0}}}, "values": {"surface_energy_J_per_m2": 0.75, "work_function_eV": 4.04, "tensile_surface_stress_averaged_over_directions_N_per_m": 0.1, "outer_atoms_move_out_from_slab_middle_A": {"Cu": -0.6}}, "ground_state": {"method": "r²SCAN", "program": "dft", "energy_above_hull_meV_per_atom": 29, "magnetic_order": "none"}, "run_times": {"this_property": ["The learned potential PET-OMat, first guess at the structure, which DFT may not use (3 atoms): 13 s on 4 vCPUs (AMD EPYC).", "The learned potential PET-OMat, screening and relaxations of candidate slabs, 3 runs (at most 112 atoms): from 29 s (1 face) to 2.7 min (8 faces) on 16 vCPUs (AMD EPYC), summing to 3.7 min.", "r²SCAN relaxation in a fixed cell (21 atoms, 54 k-points, cell with vacuum, 5 steps): 1.9 min on 4 vCPUs (Intel Xeon 6975P-C).", "r²SCAN relaxation in a fixed cell, 3 runs (cell with vacuum): from 11 s (12 atoms, 81 k-points, 4 steps) to 68 s (24 atoms, 45 k-points, 5 steps) on 16 vCPUs (AMD EPYC), summing to 2.3 min.", "r²SCAN single point, 6 runs: from 34 s (12 atoms, 169 k-points, cell with vacuum) to 97 s (6 atoms, 1,638 k-points) on 4 vCPUs, summing to 5.8 min.", "r²SCAN single point, 2 runs (cell with vacuum): 58 s (30 atoms, 81 k-points) and 76 s (24 atoms, 91 k-points) on 16 vCPUs (AMD EPYC).", "Together these used 2.7 vCPU-hours.", "These runs were for 4 cuts of its faces together."]}}